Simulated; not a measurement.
{"formula": "Sr3AgAl3Ge2", "space_group": "P-62m", "property": "electric field gradients and quadrupole couplings", "method": {"name": "r²SCAN", "program": "dft", "known_error": "In our tests on 74 crystals, 83 quadrupole couplings of various elements lay typically 10% from the measured ones, and within 25% four times in five, though small ones can be far off."}, "notes": ["The gradients are for atoms at rest. Vzz is the tensor's principal value of largest size. A coupling is the size of eQVzz/h, for the isotope's tabulated quadrupole moment Q (Stone, IAEA, INDC(NDS)-0833, 2021)."], "caution": "Some of these results are doubtful; see the notes after them.", "values": {"sites": {"Sr": {"Vzz_1e21_V_per_m2": 2.27, "asymmetry": 0.01, "isotope": "87Sr", "quadrupole_coupling_size_MHz": 16.8, "highest_NQR_line_MHz": 2.79}, "Ag": {"Vzz_1e21_V_per_m2": -2.15, "asymmetry": 0.0}, "Al": {"Vzz_1e21_V_per_m2": -1.35, "asymmetry": 0.07, "Vzz_axis": "along c", "isotope": "27Al", "quadrupole_coupling_size_MHz": 4.8, "highest_NQR_line_MHz": 1.44}, "Ge": {"Vzz_1e21_V_per_m2": -16.7, "asymmetry": 0.0, "isotope": "73Ge", "quadrupole_coupling_size_MHz": 79.4, "highest_NQR_line_MHz": 13.2}}}, "structure": {"cell": {"a": 7.293, "c": 4.644}, "sites": [["Sr", "3f", 0.4264, 0, 0], ["Ag", "1a", 0, 0, 0], ["Al", "3g", 0.7673, 0, 0.5], ["Ge", "2d", "1/3", "2/3", 0.5]], "relaxed_in": "r²SCAN", "starting_structure": "a calculated one from the Alexandria database"}, "ground_state": {"method": "r²SCAN", "program": "dft", "energy_above_hull_meV_per_atom": 69, "magnetic_order": "none"}, "notes_on_the_results": {"notes": ["By Löwdin's projections, Al's p orbital along the axis of Vzz holds 0.85 electrons, and the two across it 0.65 each on average. These counts move charge from anions to cations, so they compare only between sites with like neighbours, and to about 0.03 electron. In our tests such counts followed large changes of a gradient, but not always those of about 10%.", "At Sr, Ag and Ge, a coarser mesh of k-points may change the gradient by up to a quarter, or by 0.04 × 10²¹ V/m² where it is small."]}, "run_times": {"this_property": ["r²SCAN single point with electric field gradients (9 atoms, 2,178 k-points): 18 s on 16 vCPUs (AMD EPYC).", "r²SCAN single point with electric field gradients (9 atoms, 1,134 k-points): 28 s on 4 vCPUs (AMD EPYC).", "r²SCAN single point (9 atoms, 539 k-points): 18 s on 4 vCPUs (Intel Xeon).", "Together these used 7.9 vCPU-minutes."]}}